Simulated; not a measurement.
{"film": "RuSi", "face": "CsCl-type RuSi(110)", "precursor": "Ru(C6H6)(chd)", "co_reactants": ["SiH2Cl2"], "abbreviations": {"chd": "1,3-cyclohexadiene, C6H8", "C6H6": "benzene, C6H6"}, "about": "A calculated cycle of thermal atomic layer deposition (ALD), in growth on one face of the film itself, so it says nothing of nucleation on another material. Its values are calculated, and use a measurement only where they say so. The precursor and the process may never have been tried, and volatility wasn't calculated. * marks an adsorbed species, (g) a gas and (s) a solid. Formulas show which atoms are joined, and no multiple bonds.", "caveat": "In rev-vdW-DF2's tests of this slab with Cl, CO and an adatom, a finer k-mesh than the energies' moved an energy of adsorption by up to 0.03 eV (1.5%), a wider cell (where the site was the same) by 0.02 eV (1.1%), and more held layers by 0.04 eV (2.2%), where the percentages are of those energies' mean size. The film is taken to be this form of the crystal, though it may grow in another, or be amorphous.", "series": ["Thermal ALD on CsCl-type RuSi(110) with SiH2Cl2, in which the metal's precursor changes", "Thermal ALD on CsCl-type RuSi(110) from Ru(C6H6)(chd), in which the co-reactant changes", "Thermal ALD from Ru(C6H6)(chd) and SiH2Cl2, in which the film or its face changes"], "conditions": "Ru(C6H6)(chd) at 10 Pa for 2 s, then SiH2Cl2 at 100 Pa for 10 s, each followed by 5 s in vacuum.", "method": {"slab": "The slab was cut from the crystal at rev-vdW-DF2's lattice (a = 2.931 Å), and is 6.3 Å thick, with its lowest 50% of atoms held and Ru and Si outermost. In rev-vdW-DF2 it had the lowest surface energy of 8 endings of 5 low-index faces that aren't polar, each in its smallest cell, at chemical potentials midway between those of the film's equilibria with its two neighbouring solids.", "dft": "Plane-wave PAW DFT in our DFT code. Each adsorbed fragment and each step was calculated alone on a slab about 11 to 14 Å wide. Learned potentials proposed poses and paths, and rev-vdW-DF2 gave the structures and the adsorbates' harmonic vibrations. r²SCAN+rVV10, optB88-vdW and RPBE are single points on those. optB88-vdW is close kin to rev-vdW-DF2, so their agreement shows little. RPBE has no dispersion, and can leave a molecule unbound on those structures, which acts as a false barrier to its landing, so its kinetics means little for bulky precursors.", "network": "The steps were listed by rule: the loss of each ligand, the scissions of small fragments, chosen transfers of H and of ligands, and the ways to volatile products. A step outside that list may be faster. A metal complex or silane that any of our cycles doses is taken only in the pose in which it lands, even where a step makes it on the face. Some have a form that is lower by 0.2 to about 2 eV, so such a step can be far too slow. A larger ligand breaks down only by the one or two routes that a rough search with the learned potential PET-MAD found easiest, and takes H in one order. That choice matters: for one Ru precursor, adding other cycles' carbon fragments cut the growth 7 to 600 times, and the precursor's own deposition thousands of times.", "rates": "Harmonic transition-state theory, on the adsorbates' own modes less a saddle's lowest, with those under 50 cm⁻¹ raised to that, and ideal gases with their full entropy. There's no tunnelling, and equivalent paths count once. Diffusion and a molecule's landing in its adsorbed state are assumed to have no barrier. An atom joins or leaves a solid, with no barrier, as a bare adatom. On a flat face a lone one usually lies well above the solid, so the last ligand may leave more easily at a real step or island. A metal atom can also do so with one of the face's O, as at a kink, and in a further run with one halogen. Either can give etching, which may or may not be real. Where DFT's layers of a compound film's own elements, or of Al or Zn, gather into islands, atoms also pass straight between those and the solids, which can speed etching as well as growth, though a step's values are a lone adatom's. Other atoms first have to leave theirs.", "simulation": "Our own mean-field rate equations, with 15 sites a nm² and nothing fitted to measurements, ran from the clean face for up to 100 cycles. Residues can go on building up for thousands, so even a growth that isn't marked as still changing may later fall, or stop. By-products never return, one with a metal, Si or B but no C or H leaves no faster than its vapour pressure in that functional allows (where it isn't also a reactant, and the calculated solids and 100 Pa of O2 can make it up; RPBE's is often many powers of ten above the others', and can give false etching), and the face keeps its structure. In a cycle, residues stay on top and block the face, and a solid that their chemical potentials favour is only noted. The precursor was also run by itself, on the steps that all its cycles on this face share, and once more with its metal's carbides, nitrides, oxides and phosphides free to grow and one atomic layer of the film within reach. Any carbon of its own can also become graphite, with no barrier, in a third such run, and in no other. In those three its own O, and its N except on a nitride, are crowded as its other fragments are. No other solid has a surface of its own, so the model can miss the growth of an oxide that ends a real window. The cycles ended sooner only where they repeated exactly, or were very slow to integrate. Any others are marked as still changing if their deposit varied by over 5% plus 0.005 atoms a nm² in the last 30, unless they swing. A swing's mean can depend on the time steps. The metal and each calculated compound of the film's two elements can grow, with no barrier to nucleation or to mixing, though a bare metal atom reaches a compound only through its pure solid, and one atomic layer of the earlier film can react in each cycle, or in the whole of a reactant's run by itself. Many windows rest on that depth. Si or B that nothing takes up stays adsorbed, so its dose limits itself by assumption. Bare foreign adatoms that are under 1e-20 a site name no solid, unless the face also holds islands of them, or bare carbon chains. A gas whose solids weren't calculated is assumed to have another halide's vapour pressure: RuCl3 takes RuI3's. In rev-vdW-DF2 at 300 °C, 37 pairs of one metal's like chlorides, bromides and iodides, of which at least one was under 100 Pa, differed by a mean 0.8 powers of ten (6% of the free energy of vaporisation), and Mo's and Rh's fluorides by up to 4.", "crowding": "A fragment's binding weakens as in DFT's layers of it, or of one with the same two or more atoms other than H, and steeply beyond the densest, which a small cell can make too sharp for a large ligand. Any other, and NH3, is raised by the layer's spreading pressure times its van der Waals footprint, and if it's volatile by at most its binding. Any attraction in DFT's layers is left out, unless single atoms gather into islands. A gas with a calculated vapour pressure counts as volatile above 1e-4 Pa, a sharp switch that can itself start or stop the growth. Only this cycle's own layers lend their curves, so another cycle on this face may crowd the same fragment differently. A molecule that may lie on top of the layer takes almost no room, so one that evaporates slowly can pile up past a layer. A metal complex's saddle is raised as its reactants are, and any other by the mean of its two sides. There are no hydrogen bonds between unlike species, so NH3 and H2O are hindered too much. In 5678 of our rev-vdW-DF2 calculations of a fragment or a saddle in a layer of another, made after this rule was chosen, the mean rise was 0.52 eV, and 0.80 eV by this rule, whose mean error was 0.50 eV (77% of the rises' mean size). 40% of those layers were of O, CO, Cl or F, and 75% on pure metals. A full layer can jam, since a step's products need their whole size in it, which can give a false lack of growth. Growth can be very sensitive to those sizes: making one residue 7% smaller cut one cycle's a hundredfold, and giving fragments that differ only in H their own sizes, in place of one, moved some onsets by over 200 K, in several functionals alike. The model also assumes that H crowds only H, that bare metal atoms crowd only each other, that a co-reactant's own O, N, halogen, Si, B, Al or Zn species crowd only each other (but for O beside a halide or oxide precursor), and that all the rest crowd each other. In DFT's layers those groups do crowd each other. The assumption stands in for a real layer's defects and for reactions on top of it, so the groups' amounts can add up to more than a real face holds. One further run has a single group. Where a layer was calculated in two cells, and its lone fragment binds more strongly in the wider one than in the narrower, that gain is left out, as is any smaller repulsion."}, "checks_against_measurements": ["This model missed our pass mark against published processes (70% of each outcome right, and temperatures within 50 K, better than guessing their median and 75% in order). So did an earlier version, whose cases guided its changes. It ran at its own doses, on flat faces, and is fitted to no case, but wasn't built blind to any. Growth counted, self-limited or not, at any temperature that the paper tried, unless one foreign solid stayed favoured. The figures are rev-vdW-DF2's. Its new cases are too few for a pass. Of 6 processes that grew the metal, it grew it in 3, but all of those are just old cases with one more dose. In 6 that grew an oxide or a nitride, it grew no metal, but nothing else either. For 7 precursors, its temperatures of decomposition were a mean 219 K from the published ones (42% of the absolute temperature; +162 K with its sign), or 120 K (23%; +40 K) if their carbon can become graphite, against 85 K for guessing their median. Many of the published ones are only upper bounds, and one is disputed. On the old cases, which are no test of the changes, it grew the metal in 19 of the 24 that did (RPBE in 4, and rev-vdW-DF2 in 2 if every adsorbate crowds every other), and wrongly in 3 of the 11 that didn't. It was off by 78 K (16%; +58 K) in 18 lowest reported temperatures of growth, against 47 K for guessing, and by 267 K (50%; +255 K) in 8 of decomposition, or 126 K (24%; +37 K) with graphite, against 86 K. Temperatures outside 50 to 650 °C count as those ends, and without graphite 9 of the 15 precursors didn't decompose below 650 °C. Most of the processes that grew the metal burn the ligands of Ru, Rh or Ir, and none confirms the model's growth from a chloride, or of a silicide or an aluminide.", "Against the tabulated enthalpies of 26 whole reactions of 12 precursors (halides, carbonyls and RuO₄), for each molecule of precursor, the mean absolute error was 1.57 eV (47% of the mean size) in rev-vdW-DF2, 1.59 (47%) in r²SCAN+rVV10, 1.94 (57%) in optB88-vdW and 1.76 (52%) in RPBE. Every one was too far uphill in every method, so the methods' spread doesn't show this error. VASP repeated three of them in all but RPBE, and was a further 0.05 to 0.36 eV uphill (2% to 13% of the error). In rev-vdW-DF2, 93 differences between them of over 0.3 eV (5.1 on average) were 15% off, and 95% had the right sign. So rev-vdW-DF2 missed our pass mark (0.5 eV and 15%). For 3 that burn two precursors' ligands, the mean absolute error was 5.53 eV (8.9% of the mean size) in rev-vdW-DF2, 4.46 (7.1%) in r²SCAN+rVV10, 5.67 (9.1%) in optB88-vdW and 4.88 (7.8%) in RPBE. So rev-vdW-DF2 missed our pass mark (the same).", "Against 15 barriers of small molecules on Ru, Rh, Ir and NiAl, derived from measurements (three are those of functionals that match molecular beams, one of them RPBE), the mean absolute error was 0.41 eV (46% of the mean size) in rev-vdW-DF2, 0.50 (55%) in r²SCAN+rVV10, 0.35 (39%) in optB88-vdW and 0.16 (18%) in RPBE. On average rev-vdW-DF2 put the 7 from the gas 0.56 eV (77%) too low, the 5 splittings on the surface 0.29 eV (31%) too low and the 3 recombinations 0.28 eV (22%) too high. In rev-vdW-DF2, 29 differences between them of over 0.2 eV (0.87 on average) were 58% off, and 86% had the right sign. So rev-vdW-DF2 missed our pass mark (0.2 eV and 25%, with differences under 50% off and 85% right in sign). RPBE met it. Trends between faces are barely tested. No measured case had a halogen, a precursor or a large ligand, or was on Mo or a silicide.", "Against 9 binding energies of H, O and small molecules on Ru, Rh and Ir, derived from measurements, the mean absolute error was 0.33 eV (29% of the mean size) in rev-vdW-DF2, 0.49 (43%) in r²SCAN+rVV10, 0.33 (29%) in optB88-vdW and 0.29 (25%) in RPBE. In rev-vdW-DF2, all of them were too strong. RPBE's error is mostly that of NH₃ and two alkanes, which it binds too weakly or not at all. In rev-vdW-DF2, 7 differences between them of over 0.2 eV (0.61 on average) were 25% off, and 100% had the right sign. So rev-vdW-DF2 missed our pass mark (0.2 eV and 25%, with differences under 50% off and 85% right in sign). Trends between faces are barely tested. No measured case had a halogen, a precursor or a large ligand, or was on Mo or a compound."], "this_network": {"fragments": 75, "steps": {"with a saddle": 88, "with an estimated top": 6, "dropped, since a fragment of theirs falls apart by itself": 1}, "layers": 14}, "how_steps_are_given": "Each functional's list is the reaction energy and the barrier (electronic, in eV), and log10 of the rate constant per second at 200, 300 and 400 °C. All are for the bare face, and count from reactants that lie apart, so crowding changes them. A rate is the constant times each reactant's coverage, and a landing's is for one site at its dose's pressure. The bonds and the prefactor are rev-vdW-DF2's, and the prefactor goes with the electronic barrier at 300 °C. The lists of fastest steps rank only scissions, chosen transfers and desorption, and not additions or most other reverse steps, which may be faster.", "cycle": {"simulation": "rev-vdW-DF2's at 400 °C", "outcome": "self-limited growth, off the film's composition, with solid SiC favoured", "its last cycle's balance for each Ru atom, to two figures, without traces but with side reactions, which an endless supply of gas can make huge": "Ru(C6H6)(chd)(g) + 480000 SiH2Cl2(g) → 0.5 Ru2Si3(s) + 2 C6H6(g) + 2.2 SiHCl3(g) + 480000 SiCl2(g) + 0.074 SiH3Cl(g) + 480000 H2(g) + 0.87 HCl(g)", "route": "One closed route along that cycle's net flows, for one unit of Ru2Si3. Others run beside it, so its net reaction needn't be the balance.", "net": {"reaction": "2 Ru(C6H6)(chd)(g) + 9 SiH2Cl2(g) → Ru2Si3(s) + 4 C6H6(g) + 6 SiHCl3(g) + 8 H2(g)", "electronic energy, and free energy at 200, 300 and 400 °C with each gas at 1 bar, in eV": {"rev-vdW-DF2": [-5.88, -10.15, -10.9, -11.66], "r²SCAN+rVV10": [-5.69, -9.96, -10.71, -11.47], "optB88-vdW": [-5.63, -9.9, -10.65, -11.41], "RPBE": [-5.68, -9.95, -10.69, -11.46]}, "agreement": "The functionals agree on the sign at 300 °C, where they differ by up to 0.25 eV, or 2% of its mean size.", "by_other_methods": {"about": "Enthalpy at 298 K, partly from measurement. The gases and the solid's free atoms are in each method, in Gaussians, with rev-vdW-DF2's vibrations. The atoms condense by their elements' measured enthalpies of sublimation (CRC Handbook, 2000), and a compound forms from its elements in rev-vdW-DF2. It has no spin–orbit coupling, whose lowering of a heavy atom would put deposition further downhill. No rate or simulation uses it. Against the tabulated enthalpies of 12 reductions of gaseous halides and oxides by H₂, the mean absolute error was 0.46 eV (20% of the mean size) in ωB97M-V, 0.55 (23%) in ωB97M(2) and 0.35 (15%) in CCSD(T). So ωB97M-V missed our pass mark (0.5 eV and 15%). On the 26 reactions by which the slabs' methods were checked, the mean absolute error was 0.72 eV (21% of the mean size) in ωB97M-V, 0.85 (25%) in ωB97M(2) and 0.32 (9.4%) in CCSD(T). On the 3 that burn ligands, the mean absolute error was 1.68 eV (2.7% of the mean size) in ωB97M-V, 1.68 (2.7%) in ωB97M(2) and 0.32 (2.1%) in CCSD(T) (on the 1 that gave a value). No scored case had Rh or Ir.", "enthalpy_at_25_°C_eV": {"CCSD(T)": -5.74, "ωB97M-V": -6.59, "ωB97M(2)": -4.76}}}, "doses": [{"dose": "Ru(C6H6)(chd)", "sum": "2 Ru(C6H6)(chd)(g) → 2 Ru(cyclo[CH2CHCHCHCHCH])* + 2 cyclo[CCCHCHCHCH]* + 3 H2(g)", "steps": [{"step": "Ru(C6H6)(chd)(g) → Ru(C6H6)(chd)*", "times": "2", "rev-vdW-DF2": [-0.84, 0.0, 3.7, 3.7, 3.6], "r²SCAN+rVV10": [-1.0, 0.0, 3.7, 3.7, 3.6], "optB88-vdW": [-0.91, 0.0, 3.7, 3.7, 3.6], "RPBE": [0.45, 0.45, -6.2, -5.2, -4.4]}, {"step": "Ru(C6H6)(chd)* → Ru(cyclo[CCHCHCHCHCH])(chd)* + H*", "times": "2", "rev-vdW-DF2": [-1.32, 0.48, 8.1, 8.9, 9.4], "r²SCAN+rVV10": [-1.39, 0.49, 8.0, 8.7, 9.3], "optB88-vdW": [-1.26, 0.52, 7.6, 8.5, 9.0], "RPBE": [-0.32, 0.73, 5.4, 6.6, 7.5], "bonds_at_the_saddle": "C–H 1.46 Å", "log10_prefactor": 13.0}, {"step": "Ru(cyclo[CCHCHCHCHCH])(chd)* → Ru(chd)* + cyclo[CCHCHCHCHCH]*", "times": "2", "rev-vdW-DF2": [0.22, 0.87, 3.9, 5.6, 6.7], "r²SCAN+rVV10": [0.14, 0.92, 3.4, 5.1, 6.3], "optB88-vdW": [0.18, 0.76, 5.1, 6.5, 7.5], "RPBE": [-0.03, 0.56, 7.3, 8.3, 9.1], "bonds_at_the_saddle": "Ru–C 2.48 Å", "log10_prefactor": 13.2}, {"step": "Ru(chd)* → Ru(cyclo[CH2CHCHCHCHCH])* + H*", "times": "2", "rev-vdW-DF2": [0.09, 0.43, 9.7, 10.3, 10.8], "r²SCAN+rVV10": [0.08, 0.42, 9.9, 10.5, 10.9], "optB88-vdW": [0.16, 0.53, 8.6, 9.4, 10.0], "RPBE": [0.2, 0.48, 9.2, 9.9, 10.4], "bonds_at_the_saddle": "C–H 1.46 Å", "log10_prefactor": 14.1}, {"step": "cyclo[CCHCHCHCHCH]* → cyclo[CCCHCHCHCH]* + H*", "times": "2", "rev-vdW-DF2": [0.55, 0.93, 4.7, 6.3, 7.4], "r²SCAN+rVV10": [0.63, 1.01, 3.9, 5.6, 6.8], "optB88-vdW": [0.55, 0.96, 4.4, 6.0, 7.1], "RPBE": [0.35, 0.74, 6.7, 7.9, 8.7], "bonds_at_the_saddle": "C–H 1.69 Å", "log10_prefactor": 14.4}, {"step": "2 H* → H2*", "times": "3", "rev-vdW-DF2": [0.1, 0.2, 10.9, 11.2, 11.5], "r²SCAN+rVV10": [0.07, 0.17, 11.2, 11.5, 11.7], "optB88-vdW": [0.12, 0.24, 10.4, 10.8, 11.2], "RPBE": [0.05, 0.16, 11.3, 11.6, 11.8], "bonds_at_the_saddle": "H–H 1.32 Å", "log10_prefactor": 12.9}, {"step": "H2* → H2(g)", "times": "3", "rev-vdW-DF2": [0.35, 0.35, 11.5, 12.1, 12.4], "r²SCAN+rVV10": [0.48, 0.48, 10.1, 10.9, 11.4], "optB88-vdW": [0.26, 0.26, 12.5, 12.8, 13.1], "RPBE": [0.13, 0.13, 13.0, 13.1, 13.1], "log10_prefactor": 15.1}]}, {"dose": "SiH2Cl2", "sum": "2 Ru(cyclo[CH2CHCHCHCHCH])* + 2 cyclo[CCCHCHCHCH]* + 9 SiH2Cl2(g) → Ru2Si3(s) + 4 C6H6(g) + 6 SiHCl3(g) + 5 H2(g)", "steps": [{"step": "Ru(cyclo[CH2CHCHCHCHCH])* → Ru* + cyclo[CH2CHCHCHCHCH]*", "times": "2", "note": "Its top is the highest of several saddles.", "rev-vdW-DF2": [1.1, 1.92, -8.0, -4.5, -2.1], "r²SCAN+rVV10": [1.04, 1.97, -8.5, -4.9, -2.4], "optB88-vdW": [1.13, 1.77, -6.4, -3.2, -1.0], "RPBE": [1.6, 2.35, -12.5, -8.3, -5.3], "bonds_at_the_saddle": "Ru–C 2.33 Å", "log10_prefactor": 12.4}, {"step": "cyclo[CH2CHCHCHCHCH]* → C6H6* + H*", "times": "2", "rev-vdW-DF2": [-0.01, 0.78, 7.3, 8.5, 9.3], "r²SCAN+rVV10": [-0.01, 0.85, 6.5, 7.8, 8.8], "optB88-vdW": [-0.03, 0.76, 7.4, 8.6, 9.5], "RPBE": [-0.05, 0.71, 8.0, 9.1, 9.9], "bonds_at_the_saddle": "C–H 1.46 Å", "log10_prefactor": 15.3}, {"step": "SiH2Cl2(g) → SiH2Cl2*", "times": "9", "rev-vdW-DF2": [-1.69, 0.0, 4.9, 4.9, 4.8], "r²SCAN+rVV10": [-1.89, 0.0, 4.9, 4.9, 4.8], "optB88-vdW": [-1.51, 0.0, 4.9, 4.9, 4.8], "RPBE": [-0.79, 0.0, 4.9, 4.9, 4.8]}, {"step": "SiH2Cl2* → SiHCl2* + H*, with no saddle by assumption", "times": "9", "note": "Many starts of SiH2Cl2* fell apart as they relaxed on the learned potential PET-MAD, so the simulation lets it split and rejoin with no saddle, beside any path that has one. DFT didn't test that.", "reaction_energy_eV": {"rev-vdW-DF2": -0.05, "r²SCAN+rVV10": 0.0, "optB88-vdW": -0.08, "RPBE": -0.04}}, {"step": "SiHCl2* → SiHCl* + Cl*", "times": "3", "rev-vdW-DF2": [0.56, 0.73, 5.2, 6.5, 7.5], "r²SCAN+rVV10": [0.67, 0.78, 4.6, 6.1, 7.1], "optB88-vdW": [0.54, 0.79, 4.6, 6.1, 7.1], "RPBE": [0.67, 0.86, 3.9, 5.4, 6.5], "bonds_at_the_saddle": "Si–Cl 2.83 Å", "log10_prefactor": 13.0}, {"step": "SiHCl2* → SiCl2* + H*", "times": "6", "rev-vdW-DF2": [0.14, 0.44, 9.5, 10.2, 10.8], "r²SCAN+rVV10": [0.21, 0.55, 8.3, 9.2, 9.9], "optB88-vdW": [0.14, 0.46, 9.2, 10.0, 10.6], "RPBE": [0.17, 0.5, 8.9, 9.8, 10.4], "bonds_at_the_saddle": "Si–H 3.47 Å", "log10_prefactor": 14.1}, {"step": "SiHCl* → SiCl* + H*", "times": "3", "rev-vdW-DF2": [0.0, 10.5, 11.0, 11.3], "r²SCAN+rVV10": [-0.04, 10.4, 10.9, 11.3], "optB88-vdW": [0.09, 0.44, 9.3, 10.0, 10.5], "RPBE": [0.02, 0.37, 10.0, 10.6, 11.0], "bonds_at_the_saddle": "Si–H 3.38 Å", "log10_prefactor": 13.9}, {"step": "cyclo[CCCHCHCHCH]* + H* → cyclo[CCHCHCHCHCH]*", "times": "2", "rev-vdW-DF2": [-0.55, 0.37, 8.6, 9.3, 9.8], "r²SCAN+rVV10": [-0.63, 0.38, 8.6, 9.3, 9.8], "optB88-vdW": [-0.55, 0.41, 8.2, 9.0, 9.5], "RPBE": [-0.35, 0.39, 8.4, 9.1, 9.7], "bonds_at_the_saddle": "C–H 1.69 Å", "log10_prefactor": 12.6}, {"step": "cyclo[CCHCHCHCHCH]* + H* → C6H6*", "times": "2", "rev-vdW-DF2": [-0.36, 0.76, 5.3, 6.7, 7.7], "r²SCAN+rVV10": [-0.3, 0.88, 4.1, 5.7, 6.9], "optB88-vdW": [-0.34, 0.77, 5.3, 6.7, 7.7], "RPBE": [-0.38, 0.51, 8.0, 9.0, 9.7], "bonds_at_the_saddle": "C–H 1.76 Å", "log10_prefactor": 13.4}, {"step": "C6H6* → C6H6(g)", "times": "4", "rev-vdW-DF2": [0.74, 0.74, 9.3, 10.6, 11.4], "r²SCAN+rVV10": [0.82, 0.82, 8.5, 9.9, 10.8], "optB88-vdW": [0.64, 0.64, 10.4, 11.5, 12.2], "RPBE": [-0.68, 0.0, 13.0, 13.1, 13.1], "log10_prefactor": 17.1}, {"step": "SiCl* → Cl* + Si*", "times": "3", "rev-vdW-DF2": [0.71, 0.82, 3.9, 5.4, 6.5], "r²SCAN+rVV10": [0.86, 0.99, 2.1, 4.0, 5.2], "optB88-vdW": [0.72, 0.79, 4.2, 5.7, 6.7], "RPBE": [1.0, 1.05, 1.4, 3.4, 4.7], "bonds_at_the_saddle": "Si–Cl 2.49 Å", "log10_prefactor": 12.6}, {"step": "SiCl2* + Cl* → SiCl3*", "times": "6", "rev-vdW-DF2": [-0.38, 0.42, 7.9, 8.7, 9.3], "r²SCAN+rVV10": [-0.47, 0.43, 7.9, 8.7, 9.2], "optB88-vdW": [-0.44, 0.36, 8.6, 9.3, 9.7], "RPBE": [-0.43, 0.38, 8.4, 9.1, 9.6], "bonds_at_the_saddle": "Si–Cl 4.38 Å", "log10_prefactor": 12.4}, {"step": "SiCl3* + H* → SiHCl3*, with no saddle by assumption", "times": "6", "note": "Many starts of SiHCl3* fell apart as they relaxed on the learned potential PET-MAD, so the simulation lets it split and rejoin with no saddle, beside any path that has one. DFT didn't test that.", "reaction_energy_eV": {"rev-vdW-DF2": 1.3, "r²SCAN+rVV10": 1.28, "optB88-vdW": 1.22, "RPBE": 1.13}}, {"step": "SiHCl3* → SiHCl3(g)", "times": "6", "rev-vdW-DF2": [0.39, 0.39, 12.4, 13.0, 13.1], "r²SCAN+rVV10": [0.52, 0.52, 11.0, 11.8, 12.3], "optB88-vdW": [0.43, 0.43, 12.1, 12.7, 13.0], "RPBE": [-0.53, 0.0, 13.0, 13.1, 13.1], "log10_prefactor": 16.4}, {"step": "2 H* → H2*", "times": "5", "values": "as above"}, {"step": "H2* → H2(g)", "times": "5", "values": "as above"}, {"step": "Ru* → Ru(s)", "times": "2", "reaction_energy_eV": {"rev-vdW-DF2": -1.86, "r²SCAN+rVV10": -1.65, "optB88-vdW": -1.77, "RPBE": -1.63}}, {"step": "2/3 Ru(s) + Si* → 1/3 Ru2Si3(s)", "times": "3", "reaction_energy_eV": {"rev-vdW-DF2": -1.12, "r²SCAN+rVV10": -1.31, "optB88-vdW": -1.09, "RPBE": -1.26}}]}]}, "competing_reactions": {"fastest_steps_of_each_reactant_and_ligand": {"Ru(C6H6)(chd)*": [{"step": "Ru(C6H6)(chd)* → Ru(C6H6)(chd)(g)", "rev-vdW-DF2": [0.84, 0.84, 9.1, 10.6, 11.5], "r²SCAN+rVV10": [1.0, 1.0, 7.5, 9.2, 10.4], "optB88-vdW": [0.91, 0.91, 8.3, 9.9, 11.0], "RPBE": [-0.45, 0.0, 13.0, 13.1, 13.1], "log10_prefactor": 18.0}, {"step": "Ru(C6H6)(chd)* → Ru(cyclo[CCHCHCHCHCH])(chd)* + H*", "values": "as above"}, {"step": "Ru(C6H6)(chd)* → Ru(cyclo[CH2CHCHCHCHCH])(C6H6)* + H*", "rev-vdW-DF2": [-0.71, 0.58, 7.6, 8.5, 9.2], "r²SCAN+rVV10": [-0.67, 0.62, 7.1, 8.1, 8.9], "optB88-vdW": [-0.46, 0.59, 7.5, 8.4, 9.1], "RPBE": [0.91, 0.91, 3.0, 4.5, 5.6], "bonds_at_the_saddle": "C–H 1.69 Å", "log10_prefactor": 13.6}], "SiH2Cl2*": [{"step": "SiH2Cl2* → SiHCl2* + H*, with no saddle by assumption", "values": "as above"}, {"step": "SiH2Cl2* → SiHCl2* + H*", "rev-vdW-DF2": [-0.05, 0.29, 10.8, 11.3, 11.6], "r²SCAN+rVV10": [0.0, 0.39, 9.8, 10.4, 10.9], "optB88-vdW": [-0.08, 0.28, 10.8, 11.3, 11.7], "RPBE": [-0.04, 10.4, 10.9, 11.3], "bonds_at_the_saddle": "Si–H 3.25 Å", "log10_prefactor": 13.8}, {"step": "SiH2Cl2* → SiH2Cl* + Cl*", "rev-vdW-DF2": [0.29, 0.94, 2.9, 4.7, 5.9], "r²SCAN+rVV10": [0.38, 1.03, 1.9, 3.8, 5.2], "optB88-vdW": [0.24, 0.88, 3.5, 5.2, 6.3], "RPBE": [0.38, 1.0, 2.2, 4.1, 5.4], "bonds_at_the_saddle": "Si–Cl 2.88 Å", "log10_prefactor": 12.9}, {"step": "SiH2Cl2* → SiH2Cl2(g)", "rev-vdW-DF2": [1.69, 1.69, -1.0, 2.0, 4.2], "r²SCAN+rVV10": [1.89, 1.89, -3.2, 0.2, 2.6], "optB88-vdW": [1.51, 1.51, 0.8, 3.6, 5.5], "RPBE": [0.79, 0.79, 8.6, 10.0, 10.9], "log10_prefactor": 16.9}], "chd*": [{"step": "chd* → cyclo[CH2CHCHCHCHCH]* + H*", "rev-vdW-DF2": [0.16, 0.89, 5.6, 7.0, 7.9], "r²SCAN+rVV10": [0.17, 0.97, 4.8, 6.3, 7.3], "optB88-vdW": [0.19, 0.91, 5.4, 6.8, 7.7], "RPBE": [0.97, 4.8, 6.3, 7.3], "bonds_at_the_saddle": "C–H 1.65 Å", "log10_prefactor": 14.8}, {"step": "chd* → chd(g)", "rev-vdW-DF2": [1.53, 1.53, 2.6, 5.3, 7.1], "r²SCAN+rVV10": [1.67, 1.67, 1.2, 4.1, 6.1], "optB88-vdW": [1.41, 1.41, 3.9, 6.4, 8.1], "RPBE": [0.05, 0.05, 13.0, 13.1, 13.1], "log10_prefactor": 18.8}], "C6H6*": [{"step": "C6H6* → C6H6(g)", "values": "as above"}, {"step": "C6H6* → cyclo[CCHCHCHCHCH]* + H*", "rev-vdW-DF2": [0.36, 1.12, 3.2, 5.1, 6.4], "r²SCAN+rVV10": [0.3, 1.18, 2.6, 4.6, 6.0], "optB88-vdW": [0.34, 1.11, 3.4, 5.2, 6.5], "RPBE": [0.38, 0.89, 5.8, 7.2, 8.2], "bonds_at_the_saddle": "C–H 1.76 Å", "log10_prefactor": 15.0}]}, "the_precursor_alone": {"about": "One dose and purge of the precursor on the clean face at 400 °C, in rev-vdW-DF2's simulation.", "gases_given_off_less_taken_up_per_nm2": {"H2(g)": 2.6, "Ru(C6H6)(chd)(g)": -1.5, "C6H6(g)": 0.75}, "left_on_each_nm2": {"cyclo[CCCHCHCHCH]*": 1.2, "Ru(cyclo[CH2CHCHCHCHCH])*": 0.84, "CCHCHCHC*": 0.19, "C2*": 0.1}, "one_of_its_routes": "Ru(C6H6)(chd)(g) → Ru(cyclo[CH2CHCHCHCHCH])* + cyclo[CCCHCHCHCH]* + 3/2 H2(g)", "steps": [{"step": "Ru(C6H6)(chd)(g) → Ru(C6H6)(chd)*", "values": "as above"}, {"step": "Ru(C6H6)(chd)* → Ru(cyclo[CCHCHCHCHCH])(chd)* + H*", "values": "as above"}, {"step": "Ru(cyclo[CCHCHCHCHCH])(chd)* → Ru(chd)* + cyclo[CCHCHCHCHCH]*", "values": "as above"}, {"step": "Ru(chd)* → Ru(cyclo[CH2CHCHCHCHCH])* + H*", "values": "as above"}, {"step": "cyclo[CCHCHCHCHCH]* → cyclo[CCCHCHCHCH]* + H*", "values": "as above"}, {"step": "2 H* → H2*", "times": "3/2", "values": "as above"}, {"step": "H2* → H2(g)", "times": "3/2", "values": "as above"}]}, "by_thermodynamics": {"about": "Each reactant's most favourable overall reaction by itself or with the film, whatever its rate, among the calculated solids and this network's gases, by rev-vdW-DF2's free energy at 300 °C.", "Ru(C6H6)(chd)": {"reaction": "Ru(C6H6)(chd)(g) → Ru(s) + 17/2 C(s) + 7/2 CH4(g)", "electronic energy, and free energy at 200, 300 and 400 °C with each gas at 1 bar, in eV": {"rev-vdW-DF2": [-5.39, -7.0, -7.3, -7.58], "r²SCAN+rVV10": [-5.57, -7.17, -7.47, -7.75], "optB88-vdW": [-5.54, -7.15, -7.45, -7.73], "RPBE": [-4.44, -6.05, -6.35, -6.63]}, "agreement": "The functionals agree on the sign at 300 °C, where they differ by up to 1.12 eV, or 16% of its mean size."}, "SiH2Cl2": {"reaction": "RuSi(s) + SiH2Cl2(g) → 1/2 Ru2Si3(s) + 1/2 SiCl4(g) + H2(g)", "electronic energy, and free energy at 200, 300 and 400 °C with each gas at 1 bar, in eV": {"rev-vdW-DF2": [-0.4, -0.57, -0.59, -0.62], "r²SCAN+rVV10": [-0.5, -0.53, -0.56], "optB88-vdW": [-0.39, -0.56, -0.59, -0.62], "RPBE": [-0.23, -0.4, -0.43, -0.46]}}}, "decomposition_in_the_gas": {"method": "Single points in Gaussian bases in our DFT code, on PBE0-D3(BJ) structures, for the single steps that a search with the learned potential OrbMol-v2 found likeliest. Saddles have transition-state theory's rates, and bonds that break without one a ceiling, from rejoining at every collision. The rates are for 10 Pa of the vapour in 100 Pa of N2, and are forward ones alone, so less is lost where the products rejoin. Surfaces, chains and routes of several steps aren't counted, and can be far faster. Against 5 measured rates of silanes' and aluminium alkyls' eliminations at high pressure, the rates were off by a mean factor of 18.1 in ωB97M-V, 19.8 in PBE0-D3(BJ) and 86.0 in r²SCAN-D4. As free-energy barriers, in ωB97M-V, 8 differences between them of over 0.2 eV (0.68 on average) were 29% off, and 100% had the right sign. So ωB97M-V missed our pass mark (tenfold, with differences under 50% off and 85% right in sign). No transition metal's rate was checked, nor the slowing at low pressure. These rates aren't in the simulation.", "Ru(C6H6)(chd)": {"fastest_at_400_°C": "Ru(C6H6)(chd) → Ru(chd) + C6H6", "doubts": ["A cyclic diene can pass its hydrogens to the metal and on to another ligand, or lose them as H2, in several steps, which the total lacks.", "Some of these results are doubtful; see the notes after them."], "log10 of a ceiling on the calculated channels' forward rate per second at 200, 300 and 400 °C": {"ωB97M-V": [-14.0, -8.3, -4.3], "PBE0-D3(BJ)": [-14.0, -8.3, -4.3], "r²SCAN-D4": [-15.0, -9.1, -5.0], "ωB97M(2)": [-20.2, -13.4, -8.6], "CCSD(T)": [-17.6, -11.3, -6.8]}, "notes_on_the_results": {"doubts": ["ωB97M-V's energy of Ru(C6H6)(chd) → Ru(chd) + C6H6 is 33 kJ/mol below CCSD(T)'s 338 (both electronic), so the main value is unsure.", "The energy of Ru(C6H6)(chd) → Ru(chd) + C6H6 by ωB97M(2) lies 47 kJ/mol outside the other functionals' 305 to 314 (all electronic). Either side may be wrong."]}}, "SiH2Cl2": {"fastest_at_400_°C": "SiH2Cl2 → SiHCl + HCl", "log10 of the calculated channels' forward rate per second at 200, 300 and 400 °C": {"ωB97M-V": [-18.9, -13.3, -9.4], "PBE0-D3(BJ)": [-17.4, -12.1, -8.4], "r²SCAN-D4": [-18.2, -12.7, -8.9], "ωB97M(2)": [-19.7, -14.0, -10.0], "CCSD(T)": [-19.3, -13.6, -9.7]}}}}, "simulated_growth": {"about": "Simulated every 25 °C. Growth is the metal's atoms a nm² in the last cycle, and counts from 0.15. It's unlimited, as in chemical vapour deposition, if it's over 30 or if a dose of the precursor by itself still deposits over a quarter as much after 200 to 1,900 s of it, on the shared steps, which lack any traps or routes that this cycle's add. That deposit may then still be changing, by tenfold or more. What one reactant deposits otherwise is named at about that share, and etching is a net loss of the metal. Such rates assume an endless supply of gas. Self-limited growth needn't be saturated, since the cycle may clear the residues that stop a reactant by itself. A window is where growth is self-limited, the metal's share of the deposit is within 9 at.% of the film's, the precursor doesn't go on depositing with its residues, and no foreign solid is named. One is named only if it's favoured at the end of every dose (in unlimited growth, of the precursor's), among the elements and the incomplete set of compounds, nearly all binary, that were calculated. The face also has to hold over one atom a nm² of each of its foreign elements, even if only in whole ligands, so a solid may be favoured within a window too. Of several, the one that gains most for each of its atoms is named, though another may be more stable. All four functionals put every checked deposition from a halide, a carbonyl or RuO4 too far uphill, by about half of its enthalpy's mean size, so a lack of growth, or etching, may be false even where they agree.", "doubt": "Any metal from the precursor by itself grows at this compound face's rates, though it would soon cover the face, so such growth may be false. The precursor's carbon has no sink in the model's main runs, so any that stays shuts the face, and limits the growth by assumption. A lack of deposition by the precursor alone, or a window's upper end, is therefore no sign that it's stable. In the other limit, if its carbon can also become graphite with no barrier, which may be too easy, the precursor alone first goes on depositing at 425 °C in rev-vdW-DF2. Only bare C atoms and chains become graphite, so any other fragments can jam the face, and delay that by over 100 K. ", "rev-vdW-DF2": {"outcomes": {"50 to 150 °C": "no growth of RuSi", "175 to 350 °C": "no growth of RuSi, with solid SiC favoured", "375 to 450 °C": "self-limited growth, off the film's composition, with solid SiC favoured", "475 to 650 °C": "self-limited growth, off the film's composition"}, "°C": [100, 150, 200, 250, 300, 350, 400], "Ru in a cycle": [0, 0, 0, 0, 0, 0.06, 0.59], "Si in a cycle": [0, 0, 0, 0.0067, 0, 0.09, 0.89], "Ru from the precursor alone, with no sink for its carbon": [0, 0, 0, 0, 0, 0, 0.024], "Ru from the precursor alone, if its residues can form solids, and its carbon graphite, with no barrier": [0, 0, 0, 0, 0, 0.0051, 0.069], "C left in broken ligands by its first dose": [8.5, 6.5, 6.3, 6.1, 6.5, 8.5, 8.7], "at_350_°C_where_the_cycles_give_no_growth": {"left_on_each_nm2": {"Si*": 14, "Ru(cyclo[CH2CHCHCHCHCH])*": 2.7}, "most_limiting_step": "Ru(cyclo[CH2CHCHCHCHCH])* → Ru* + cyclo[CH2CHCHCHCHCH]*, in the dose and purge of SiH2Cl2. Its barrier on the bare face is 1.92 eV. Made ten times faster both ways, it raises the growth a few cycles later from 0.06 to 0.46, the most of 28 tried that pile up no residue. Over the last 20 of 200 more cycles the mean growth is 0.46 with that haste, and 0.06 without. It makes a bare adatom, which real growth may not need."}}, "r²SCAN+rVV10": {"outcomes": {"50 to 75 °C": "no growth of RuSi", "100 °C": "no growth of RuSi, with solid C favoured", "125 to 375 °C": "no growth of RuSi, with solid SiC favoured", "400 to 475 °C": "self-limited growth, off the film's composition, with solid SiC favoured", "500 to 600 °C": "self-limited growth, off the film's composition", "625 to 650 °C": "self-limited growth, off the film's composition; the precursor by itself deposits more if its residues can form RuC (which is unstable to its elements at 300 °C, and so stands for an impure film)"}, "°C": [100, 150, 200, 250, 300, 350, 400], "Ru in a cycle": [0, 0, 0, 0, 0, 0.021, 0.27], "Si in a cycle": [0.0067, 0, 0, 0, 0, 0.031, 0.41], "Ru from the precursor alone, with no sink for its carbon": [0, 0, 0, 0, 0, 0, 0.025], "Ru from the precursor alone, if its residues can form solids, and its carbon graphite, with no barrier": [0, 0, 0, 0, 0, 0, 0.038], "C left in broken ligands by its first dose": [9.8, 9.2, 6.7, 6.6, 6.4, 6.4, 7.0], "at_375_°C_where_the_cycles_give_no_growth": {"left_on_each_nm2": {"Si*": 14, "Ru(cyclo[CH2CHCHCHCHCH])*": 2.7}, "most_limiting_step": "Ru(cyclo[CH2CHCHCHCHCH])* → Ru* + cyclo[CH2CHCHCHCHCH]*, in the dose and purge of SiH2Cl2. Its barrier on the bare face is 1.97 eV. Made ten times faster both ways, it raises the growth a few cycles later from 0.083 to 0.59, the most of 27 tried that pile up no residue. Over the last 20 of 200 more cycles the mean growth is 0.59 with that haste, and 0.083 without. It makes a bare adatom, which real growth may not need."}}, "optB88-vdW": {"outcomes": {"50 to 150 °C": "no growth of RuSi", "175 to 300 °C": "no growth of RuSi, with solid SiC favoured", "325 °C": "self-limited growth, off the film's composition, with solid C favoured", "350 to 400 °C": "self-limited growth, off the film's composition, with solid SiC favoured", "425 to 650 °C": "self-limited growth, off the film's composition"}, "°C": [100, 150, 200, 250, 300, 350, 400], "Ru in a cycle": [0, 0, 0, 0.0088, 0.071, 0.8, 2.2], "Si in a cycle": [0, 0, 0, 0.013, 0.11, 1.2, 3.3], "Ru from the precursor alone, with no sink for its carbon": [0, 0, 0, 0, 0.0091, 0.015, 0], "Ru from the precursor alone, if its residues can form solids, and its carbon graphite, with no barrier": [0, 0, 0, 0, 0.0091, 0.015, 0.029], "still_changing_in_the_last_cycle": "275 °C", "C left in broken ligands by its first dose": [6.3, 5.8, 5.6, 5.3, 5.4, 8.0, 8.7], "at_300_°C_where_the_cycles_give_no_growth": {"left_on_each_nm2": {"Si*": 12, "Ru(cyclo[CH2CHCHCHCHCH])*": 2.6, "Ru(C6H6)*": 0.085, "SiCl*": 0.064}, "most_limiting_step": "Ru(cyclo[CH2CHCHCHCHCH])* → Ru* + cyclo[CH2CHCHCHCHCH]*, in the dose and purge of SiH2Cl2. Its barrier on the bare face is 1.77 eV. Made ten times faster both ways, it raises the growth a few cycles later from 0.071 to 0.47, the most of 27 tried that pile up no residue. Over the last 20 of 200 more cycles the mean growth is 0.49 with that haste, and 0.071 without. It makes a bare adatom, which real growth may not need."}}, "RPBE": {"outcomes": {"50 to 650 °C": "no growth of RuSi"}, "°C": [100, 150, 200, 250, 300, 350, 400], "Ru in a cycle": [0, 0, 0, 0, 0, 0, 0], "Si in a cycle": [0, 0, 0, 0, 0, 0, 0], "Ru from the precursor alone, with no sink for its carbon": [0, 0, 0, 0, 0, 0, 0], "Ru from the precursor alone, if its residues can form solids, and its carbon graphite, with no barrier": [0, 0, 0, 0, 0, 0, 0], "C left in broken ligands by its first dose": [0, 0, 0, 0, 0, 0, 0], "at_400_°C_where_the_cycles_give_no_growth": {"left_on_each_nm2": {"Si*": 6.1}}}, "rev-vdW-DF2, if every adsorbate crowds every other": {"50 to 175 °C": "no growth of RuSi", "200 to 250 °C": "no growth of RuSi, with solid SiC favoured", "275 to 500 °C": "no growth of RuSi", "525 to 650 °C": "no growth of RuSi; the precursor by itself deposits more if its residues can form RuC (which is unstable to its elements at 300 °C, and so stands for an impure film)"}, "rev-vdW-DF2, if a metal atom can join or leave the film with one halogen, as at a kink": {"50 to 150 °C": "no growth of RuSi", "175 to 350 °C": "no growth of RuSi, with solid SiC favoured", "375 to 450 °C": "self-limited growth, off the film's composition, with solid SiC favoured", "475 to 650 °C": "self-limited growth, off the film's composition"}}, "one_simulated_cycle": {"about": "Cycle 26 of rev-vdW-DF2's simulation at 400 °C, on each nm². Only the largest amounts are given.", "doses": [{"dose": "Ru(C6H6)(chd)", "gases_given_off_less_taken_up": {"H2(g)": 1.1, "Ru(C6H6)(chd)(g)": -0.59, "C6H6(g)": 0.38}, "left_after_its_purge": {"Si*": 12, "Ru(cyclo[CH2CHCHCHCHCH])*": 2.0, "cyclo[CCCHCHCHCH]*": 0.47, "CCHCHCHC*": 0.096, "C2*": 0.052}, "change_in_solids": {"Ru2Si3(s)": 0.18}}, {"dose": "SiH2Cl2", "gases_given_off_less_taken_up": {"SiH2Cl2(g)": -280000, "H2(g)": 280000, "SiCl2(g)": 280000, "SiHCl3(g)": 1.3, "C6H6(g)": 0.79, "HCl(g)": 0.51, "SiH3Cl(g)": 0.044}, "left_after_its_purge": {"Si*": 12, "Ru(cyclo[CH2CHCHCHCHCH])*": 1.8}, "change_in_solids": {"Ru2Si3(s)": 0.12}}]}, "simulated_window_up_to_400_°C": {"rev-vdW-DF2": "none", "r²SCAN+rVV10": "none", "optB88-vdW": "none", "RPBE": "none", "agreement": "No functional has one.", "rev-vdW-DF2, if every adsorbate crowds every other": "none", "rev-vdW-DF2, if a metal atom can join or leave the film with one halogen, as at a kink": "none", "self-limited growth, without the window's other conditions": {"rev-vdW-DF2": "375 to 400 °C", "r²SCAN+rVV10": "400 °C", "optB88-vdW": "325 to 400 °C", "RPBE": "none"}}}